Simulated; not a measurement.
{"formula": "Sr2SiS4", "space_group": "P2_1/m", "property": "orbital make-up of the electronic states", "method": {"name": "r²SCAN, with Löwdin's projections of the states", "program": "our DFT code", "known_error": "In our tests on 61 crystals, our DFT code and VASP agreed within 0.05 eV on a centre and 1 point on a share nine times in ten, but another choice of orbitals often changes a share by 10 to 60% of itself, and typically moves a centre by 0.1 eV, or by 0.3 for an early metal's d and 0.7 for a metal's p."}, "notes": ["Our DFT code projects the states on free atoms' orbitals, made orthogonal by Löwdin's method, and our own script averages over energy, so counts and shares are approximate.", "A shell's centre is the mean energy of the middle 80% of its filled states, over all its element's atoms, and its marks are the means around their 10% and 90% points. Its count includes its share of the bonds, so a formally empty shell has one too.", "Energies are from the valence-band top, and states are counted down to −17 eV. A shell may have gaps between its marks, so its centre is a mean and needn't be a level. Weight in a distant band can pull a mark far out, and the centre too.", "The shares of the highest filled and the lowest empty state are means over any states that are degenerate with them. Those within 0.3 eV can differ, since a flatter band nearby can outweigh that state.", "The rest of the states lies in shells that aren't named, such as most elements' outer s, or in no orbital, as between the atoms. Most metals' empty p shells aren't projected on, so their neighbours' counts and shares take in part of that weight.", "The empty d shell of Sr is projected on for the shares, and not for the counts.", "The d shell of Sr is wide enough to take in part of the neighbours' states, so its weight in the filled states can be too high.", "The remaining notes are on the crystal's structure and ground state.", "The gap in r²SCAN is typically 20 to 30% too narrow, by our tests."], "caution": "The crystal's structure or ground state is in some doubt; see the notes after the results.", "structure": {"cell": {"a": 6.605, "b": 6.658, "c": 8.256, "beta": 108.23}, "sites": [["Sr", "2e", 0.2163, 0.25, 0.0485], ["Sr", "2e", 0.2749, 0.25, 0.5706], ["Si", "2e", 0.7787, 0.25, 0.2031], ["S", "2e", 0.583, 0.25, 0.3647], ["S", "2e", 0.6129, 0.25, 0.938], ["S", "4f", 0.0103, 0.5016, 0.7373]], "relaxed_in": "r²SCAN", "starting_structure": "a calculated one from the Materials Project"}, "values": {"filled_shells": {"Si 3p": {"electrons_per_atom": 2.3, "centre_eV": null, "lower_mark_eV": null, "upper_mark_eV": -3.1}, "S 3p": {"electrons_per_atom": 5.1, "centre_eV": -1.85, "lower_mark_eV": -4.4, "upper_mark_eV": -0.5}}, "shares_within_0.3_eV_of_the_valence_band_top_percent": {"S 3p": 95, "Sr 4d": 3, "the rest": 2}, "shares_within_0.3_eV_of_the_conduction_band_bottom_percent": {"Sr 4d": 68, "S 3p": 9, "Si 3p": 7, "the rest": 17}, "shares_of_the_highest_filled_state_percent": {"S 3p": 98, "Sr 4d": 1, "the rest": 2}, "shares_of_the_lowest_empty_state_percent": {"Sr 4d": 75, "S 3p": 8, "Si 3p": 5, "the rest": 12}}, "ground_state": {"method": "r²SCAN", "program": "our DFT code", "energy_above_hull_meV_per_atom": 0, "magnetic_order": "none"}, "notes_on_the_results": {"notes": ["Part of Si 3p lies far down, among the s bands, which pull its lower mark down to −11.9 eV, and can pull its centre too, which comes out at −6.69 eV, so neither is given as a value.", "The remaining notes are on the crystal's structure and ground state.", "Learned potentials relaxed some other structures of this formula and put them higher, and DFT didn't calculate them, so one may still be lower."]}, "run_times": {"this_property": ["Our DFT code, r²SCAN single point with density of states, 2 runs (14 atoms, 4×4×4 k-mesh, 567-point k-mesh for the density of states): 15 to 41 s each on 16 vCPUs.", "Of these, the runs added for the analysis of the shells used 4.0 vCPU-minutes.", "Of these, the runs added for the analysis of the band edges used 11 vCPU-minutes."]}}